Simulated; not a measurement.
{"material": "amorphous SiO₂/largely crystalline HfO₂ with an oxide layer of 75% Ca and 25% Li", "family": "dipole layers between amorphous silica and largely crystalline hafnia", "design": {"dopant": "Ca", "codopant": "Li", "share": 25}, "added_cations_1e14_per_cm2": {"Ca": 5.44, "Li": 1.81}, "method": "Learned potentials made this structure. NEP89 quenched the two films, and PET-MAD relaxed them, and then, with every mass set to 25 u, melted the middle of the stack at 5000 K, held it at 3200 K for 4.5 ps, cooled it to 1400 K in 9 ps and then to 100 K, and relaxed it. r²SCAN at 500 eV (PAW, Γ point, dipole correction) then relaxed it for up to 12 steps, towards 0.12 eV/Å. Atoms tagged 0 stayed where the potentials put them, and those tagged 2 moved as one body. The undoped stacks' and crystalline oxides' values were calculated beforehand in the DFT code, with the same PAW files. A threshold shift is the vacuum step of a blank, which is the same stack with a layer of HfO₂, less this stack's.", "check_against_measurements": "This method missed its check: for six elements, differences between mean shifts were 0.32 V off, where 0.25 was allowed and predicting no change gives 0.44. That supports a large change's direction, and not its size. The other quantities are unchecked. No measured shift was compared for Ca. No measured shift was compared for Li.", "limits": "There is no silicon channel, gate metal or fixed charge, and the layer was put at the interface by hand. The potentials have no explicit long-range electrostatics. PET-MAD's energies favour large dipoles more than r²SCAN's do, so it probably exaggerates differences between layers. The slab's free faces can set its gap. The melt's height is fixed by an assumed volume for each oxide, which the added thickness mostly repeats.", "note": "This is one small glass. Its step scatters from glass to glass by 0.6 to 1.2 V, depending on the layer, so only the mean of many is a prediction. A state's shares are as the DFT code divides it among the atoms, and another division would give other shares.", "zero_of_the_shifts": "The blank only adds HfO₂ to HfO₂, which should shift nothing, yet its vacuum step lies 0.26 ± 0.05 V from that of the stack with no layer, for an unknown cause. So the zero of these shifts is unsure by about that much, and those from the blank were mostly more negative than the measured ones.", "threshold_shift_of_all_cells_V": {"mean": -0.834, "standard_error": 0.082, "cells": 124, "mean_from_the_stack_with_no_layer": -0.563}, "r2SCAN": {"vacuum_step_hafnia_less_silica_eV": -0.414, "slab_gap_eV": 4.409, "highest_filled_state_shares": {"O": 0.95, "Si": 0.0, "Hf": 0.04, "Ca": 0.0, "Li": 0.0}, "lowest_empty_state_shares": {"O": 0.63, "Si": 0.13, "Hf": 0.11, "Ca": 0.08, "Li": 0.05}, "threshold_shift_V": -0.925, "largest_force_left_eV_per_angstrom": 0.56, "dopants": {"Ca": {"effective_coordination_number": 5.04, "oxygen_bond_angstrom": 2.365, "share_of_its_oxygens_on_Si": 0.43, "share_of_its_oxygens_on_Hf": 0.62}, "Li": {"effective_coordination_number": 2.85, "oxygen_bond_angstrom": 1.934, "share_of_its_oxygens_on_Si": 0.5, "share_of_its_oxygens_on_Hf": 0.67}}, "Si_O_Si_bridges": 43, "oxygens_on_one_Si": 10, "O_O_bonds": 0}, "structure_from_the_learned_potentials": {"cell_angstrom": [10.5, 10.5, 29.0], "elements": "O Si O O O O Si O O O Si O O O Si O O Si O Si O Si O O O Si O Si Si O Si Si O O O O Si O O O O O Si O O O O O Si Si Si Si O O O O O O O O Si O O Si Si Si O O Si O Si O Hf O O O Hf Hf Hf O O O Hf Hf O O O Hf Hf O O Hf O O O O Hf O O Hf Hf Hf O O O O O O Hf O Hf O O O O O Hf O Hf Hf O Hf O Hf O O O O O O Hf O Hf O O O O O Hf Hf O O O O O O Ca O Li O Ca O Ca Ca Ca Li O O Ca", "tags": "101011110110010110111010100010111101110000100001001010100100000101101100222222211122122112121111122112221122211121212121212121212211221212111211111111111111111", "positions_angstrom": [[6.401, 4.012, 13.038], [9.276, 6.598, 9.074], [3.577, 9.65, 11.835], [2.996, 5.014, 5.357], [6.121, 2.11, 11.23], [0.761, 8.487, 13.429], [8.473, 1.913, 14.227], [2.751, 4.404, 13.445], [1.563, 6.036, 7.088], [8.97, 6.159, 10.593], [10.494, 8.199, 14.819], [9.256, 2.443, 7.642], [2.486, 1.594, 9.081], [6.97, 1.542, 13.658], [8.118, 1.306, 7.531], [9.614, 1.855, 13.041], [3.176, 6.018, 11.511], [5.619, 5.34, 8.628], [5.966, 10.112, 10.534], [4.478, 9.378, 10.542], [4.383, 2.305, 13.239], [3.418, 9.474, 7.611], [3.381, 2.945, 15.672], [8.483, 7.932, 8.556], [9.027, 1.008, 15.364], [4.455, 5.193, 6.06], [5.246, 6.572, 5.698], [1.819, 4.564, 6.424], [5.908, 2.465, 12.8], [4.248, 5.209, 7.718], [3.079, 2.883, 14.121], [1.503, 2.589, 9.893], [0.669, 5.181, 11.854], [0.496, 1.615, 10.794], [0.328, 7.123, 9.02], [4.798, 7.788, 10.464], [9.521, 1.947, 11.445], [2.388, 3.488, 10.911], [0.644, 3.569, 8.929], [4.739, 2.2, 7.774], [10.146, 8.079, 6.646], [4.772, 8.794, 7.035], [9.593, 5.001, 11.555], [6.522, 4.073, 8.109], [7.016, 1.912, 6.497], [3.622, 9.763, 9.214], [6.17, 6.789, 8.156], [9.201, 3.503, 11.045], [5.922, 2.996, 7.018], [5.887, 7.631, 6.782], [6.901, 0.921, 10.441], [8.675, 8.676, 7.13], [1.764, 2.051, 13.74], [8.685, 10.321, 7.179], [0.249, 6.681, 15.495], [0.257, 4.085, 6.321], [2.465, 3.141, 6.946], [8.748, 5.347, 12.889], [2.119, 8.528, 7.464], [7.323, 1.287, 8.945], [10.026, 3.853, 7.775], [3.101, 0.407, 6.878], [5.366, 3.873, 5.758], [4.813, 6.432, 11.346], [0.922, 7.451, 7.527], [7.633, 4.64, 13.863], [5.326, 6.766, 12.846], [9.201, 5.213, 8.175], [2.249, 4.736, 11.944], [5.442, 5.343, 10.261], [3.167, 1.871, 7.626], [7.318, 8.254, 6.292], [9.676, 2.363, 22.113], [8.321, 9.367, 23.574], [3.071, 5.863, 23.584], [8.321, 5.862, 23.575], [9.689, 5.862, 22.107], [7.02, 4.11, 23.213], [9.689, 9.364, 22.105], [9.464, 5.838, 20.047], [9.466, 7.762, 17.825], [7.051, 9.09, 19.537], [1.774, 7.613, 23.214], [7.026, 7.614, 23.205], [5.025, 5.597, 16.347], [8.263, 0.627, 21.624], [5.871, 2.365, 23.642], [0.378, 9.332, 18.168], [8.377, 7.52, 19.559], [3.013, 4.105, 21.633], [1.702, 9.313, 19.743], [1.766, 0.615, 23.221], [8.972, 2.378, 19.747], [5.377, 9.113, 16.146], [4.254, 9.471, 19.989], [8.378, 3.48, 14.689], [5.469, 9.414, 18.358], [0.619, 2.363, 23.643], [5.542, 4.111, 21.829], [5.342, 5.532, 18.375], [2.629, 4.085, 19.618], [4.437, 5.863, 22.111], [0.293, 4.111, 21.83], [5.881, 5.868, 23.633], [7.096, 7.393, 16.864], [1.421, 0.536, 17.79], [3.025, 7.615, 21.629], [5.541, 0.617, 21.829], [4.424, 2.364, 22.12], [2.052, 8.139, 17.514], [2.73, 0.702, 19.462], [3.708, 4.265, 18.0], [5.882, 9.362, 23.635], [9.35, 0.25, 17.94], [5.552, 7.615, 21.817], [0.213, 9.344, 15.968], [7.02, 0.616, 23.212], [6.623, 0.639, 18.099], [4.436, 9.365, 22.113], [8.853, 6.424, 16.395], [3.062, 2.366, 23.602], [2.858, 7.573, 19.462], [8.264, 4.104, 21.625], [8.211, 4.292, 19.336], [0.63, 5.867, 23.638], [1.514, 2.448, 19.515], [3.07, 9.366, 23.585], [4.498, 7.55, 18.189], [0.293, 0.618, 21.83], [3.012, 0.627, 21.634], [5.641, 7.111, 15.392], [2.606, 10.136, 14.743], [1.768, 4.11, 23.22], [8.313, 2.365, 23.593], [1.813, 5.892, 19.057], [0.303, 7.614, 21.82], [4.182, 5.809, 20.058], [8.276, 7.615, 21.62], [8.129, 0.459, 19.444], [3.283, 9.233, 16.254], [9.536, 9.332, 19.991], [0.629, 9.36, 23.636], [6.446, 3.81, 18.487], [8.942, 4.85, 17.53], [4.062, 2.279, 19.906], [8.417, 0.826, 11.083], [0.907, 1.046, 15.638], [7.332, 5.884, 14.823], [8.276, 7.253, 13.171], [3.58, 7.467, 15.206], [8.113, 9.74, 16.268], [6.98, 6.088, 19.466], [1.802, 0.185, 12.66], [2.512, 5.808, 16.518], [4.919, 2.365, 17.497], [0.029, 1.852, 18.61], [8.838, 8.128, 14.69], [3.927, 0.185, 17.747], [2.927, 7.876, 13.148]]}, "structure_after_r2SCAN": {"cell_angstrom": [10.5, 10.5, 29.0], "elements": "O Si O O O O Si O O O Si O O O Si O O Si O Si O Si O O O Si O Si Si O Si Si O O O O Si O O O O O Si O O O O O Si Si Si Si O O O O O O O O Si O O Si Si Si O O Si O Si O Hf O O O Hf Hf Hf O O O Hf Hf O O O Hf Hf O O Hf O O O O Hf O O Hf Hf Hf O O O O O O Hf O Hf O O O O O Hf O Hf Hf O Hf O Hf O O O O O O Hf O Hf O O O O O Hf Hf O O O O O O Ca O Li O Ca O Ca Ca Ca Li O O Ca", "tags": "101011110110010110111010100010111101110000100001001010100100000101101100222222211122122112121111122112221122211121212121212121212211221212111211111111111111111", "positions_angstrom": [[6.452, 3.956, 13.093], [9.276, 6.598, 9.074], [3.68, 9.52, 11.845], [2.996, 5.014, 5.357], [6.111, 1.97, 11.39], [0.96, 8.222, 13.447], [8.589, 1.946, 14.329], [2.628, 4.235, 13.364], [1.563, 6.036, 7.088], [8.94, 6.168, 10.579], [10.542, 7.91, 14.737], [9.256, 2.443, 7.642], [2.486, 1.594, 9.081], [7.059, 1.528, 13.842], [8.118, 1.306, 7.531], [9.606, 1.975, 13.044], [3.205, 5.99, 11.544], [5.619, 5.34, 8.628], [6.001, 10.053, 10.463], [4.514, 9.311, 10.502], [4.466, 2.306, 13.529], [3.418, 9.474, 7.611], [2.788, 2.946, 15.625], [8.483, 7.932, 8.556], [9.26, 1.029, 15.414], [4.455, 5.193, 6.06], [5.246, 6.572, 5.698], [1.819, 4.564, 6.424], [5.96, 2.397, 12.963], [4.248, 5.209, 7.718], [2.946, 2.745, 14.061], [1.497, 2.582, 9.893], [0.646, 5.165, 11.775], [0.471, 1.633, 10.777], [0.328, 7.123, 9.02], [4.768, 7.721, 10.306], [9.509, 1.984, 11.446], [2.417, 3.51, 10.835], [0.644, 3.569, 8.929], [4.739, 2.2, 7.774], [10.146, 8.079, 6.646], [4.772, 8.794, 7.035], [9.555, 5.007, 11.542], [6.522, 4.073, 8.109], [7.016, 1.912, 6.497], [3.622, 9.763, 9.214], [6.17, 6.789, 8.156], [9.151, 3.519, 10.993], [5.922, 2.996, 7.018], [5.887, 7.631, 6.782], [6.913, 0.887, 10.463], [8.675, 8.676, 7.13], [1.883, 1.65, 13.58], [8.685, 10.321, 7.179], [0.181, 6.354, 15.338], [0.257, 4.085, 6.321], [2.465, 3.141, 6.946], [8.729, 5.323, 12.89], [2.119, 8.528, 7.464], [7.323, 1.287, 8.945], [10.026, 3.853, 7.775], [3.101, 0.407, 6.878], [5.366, 3.873, 5.758], [4.824, 6.411, 11.261], [0.922, 7.451, 7.527], [7.659, 4.628, 13.903], [5.473, 6.755, 12.671], [9.201, 5.213, 8.175], [2.224, 4.728, 11.886], [5.43, 5.276, 10.229], [3.167, 1.871, 7.626], [7.318, 8.254, 6.292], [9.958, 1.766, 22.154], [8.603, 8.77, 23.614], [3.352, 5.266, 23.624], [8.602, 5.265, 23.616], [9.971, 5.264, 22.147], [7.301, 3.513, 23.253], [9.97, 8.767, 22.145], [9.776, 5.313, 20.082], [9.841, 7.188, 17.906], [7.356, 8.589, 19.74], [2.056, 7.015, 23.254], [7.308, 7.016, 23.245], [5.407, 4.953, 16.493], [8.544, 0.03, 21.664], [6.153, 1.768, 23.682], [0.669, 8.754, 18.178], [8.616, 6.97, 19.575], [3.294, 3.508, 21.673], [1.99, 8.758, 19.778], [2.048, 0.018, 23.261], [9.328, 1.835, 19.843], [5.585, 8.791, 16.29], [4.551, 8.745, 20.013], [8.433, 3.52, 14.795], [5.874, 8.793, 18.43], [0.9, 1.766, 23.684], [5.823, 3.513, 21.869], [5.659, 4.84, 18.488], [2.943, 3.464, 19.64], [4.718, 5.266, 22.152], [0.575, 3.513, 21.871], [6.163, 5.271, 23.674], [7.398, 7.132, 17.238], [1.989, -0.229, 17.602], [3.307, 7.018, 21.67], [5.822, 0.02, 21.869], [4.706, 1.767, 22.161], [2.343, 7.575, 17.578], [3.056, 0.082, 19.524], [4.106, 3.511, 18.077], [6.164, 8.764, 23.675], [9.834, -0.145, 18.029], [5.833, 7.017, 21.858], [0.328, 8.949, 15.992], [7.301, 0.019, 23.253], [7.092, 0.005, 18.114], [4.718, 8.768, 22.153], [9.036, 6.036, 16.458], [3.344, 1.769, 23.642], [3.17, 6.992, 19.456], [8.545, 3.507, 21.665], [8.58, 3.767, 19.417], [0.911, 5.269, 23.678], [1.86, 1.793, 19.427], [3.352, 8.769, 23.626], [4.867, 6.921, 18.111], [0.574, 0.02, 21.87], [3.293, 0.03, 21.675], [5.747, 6.76, 15.904], [2.872, 9.763, 14.813], [2.05, 3.513, 23.26], [8.595, 1.768, 23.633], [2.17, 5.243, 18.99], [0.585, 7.016, 21.861], [4.452, 5.232, 20.082], [8.558, 7.018, 21.66], [8.532, -0.119, 19.527], [3.449, 8.96, 16.439], [9.845, 8.761, 20.001], [0.91, 8.763, 23.677], [6.834, 3.181, 18.642], [9.128, 4.448, 17.555], [4.395, 1.67, 20.01], [8.434, 0.824, 11.089], [1.216, 0.768, 15.679], [7.37, 5.89, 14.868], [7.837, 7.236, 13.295], [3.817, 7.051, 15.394], [8.486, 9.615, 16.234], [7.27, 5.488, 19.573], [1.76, -0.231, 12.59], [2.842, 5.086, 16.53], [5.467, 1.674, 17.861], [0.253, 1.405, 18.693], [8.916, 8.072, 14.566], [4.376, -0.31, 17.969], [3.274, 7.772, 13.383]]}, "run_times": ["melt and quench of 2 cells with the learned potential PET-MAD, 64 runs (159 atoms): 1,928 to 5,851 s each on 4 vCPUs (AMD EPYC, Intel Xeon).", "r²SCAN relaxation, 124 runs (159 atoms): 124 to 1,254 s each on 16 vCPUs (AMD EPYC, Intel Xeon).", "HSE06 single point, 4 runs (159 atoms): 362 to 1,818 s each on 16 vCPUs (AMD EPYC, Intel Xeon)."]}